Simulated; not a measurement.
{"formula": "Ba2Au5Zn5", "space_group": "Amm2", "property": "orbital make-up of the electronic states", "method": {"name": "r²SCAN, with Löwdin's projections of the states", "program": "our DFT code", "known_error": "In our tests on 61 crystals, our DFT code and VASP agreed within 0.05 eV on a centre and 1 point on a share nine times in ten, but another choice of orbitals often changes a share by 10 to 60% of itself, and typically moves a centre by 0.1 eV, or by 0.3 for an early metal's d and 0.7 for a metal's p."}, "notes": ["Our DFT code projects the states on free atoms' orbitals, made orthogonal by Löwdin's method, and our own script averages over energy, so counts and shares are approximate.", "A shell's centre is the mean energy of the middle 80% of its filled states, over all its element's atoms, and its marks are the means around their 10% and 90% points. Its count includes its share of the bonds, so a formally empty shell has one too.", "In our tests against measurement (in arXiv:1505.05245 and arXiv:2007.11150), r²SCAN put the d states of Zn and Cd 1.6 to 3.2 eV too high.", "Energies are from the Fermi level, and states are counted down to −12 eV, or −17 for Ba 5p and Zn 3d. A shell may have gaps between its marks, so its centre is a mean and needn't be a level. Weight in a distant band can pull a mark far out, and the centre too.", "Densities of states are of both spins, and are converged to about 5%, except beside narrow peaks and in dips. Those at the Fermi level are averaged over about 0.1 eV, so beside a steep edge they take in its tail.", "The empty d shell of Ba is projected on for the shares, and not for the counts.", "The d shell of Ba is wide enough to take in part of the neighbours' states, so its weight at the Fermi level can be too high.", "These states are calculated without spin–orbit coupling, which would split Au 5d and Ba 5p."], "caution": "Some of these results are doubtful; see the notes after them.", "structure": {"cell": {"a": 5.454, "b": 10.854, "c": 8.568}, "sites": [["Ba", "2a", 0, 0, 0], ["Ba", "2b", 0.5, 0, 0.3396], ["Au", "2a", 0, 0, 0.608], ["Au", "4d", 0, 0.1869, 0.3791], ["Au", "4e", 0.5, 0.1811, 0.9438], ["Zn", "2b", 0.5, 0, 0.7418], ["Zn", "8f", 0.2526, 0.2052, 0.6624]], "relaxed_in": "r²SCAN", "starting_structure": "a guess, made by putting other elements into another crystal's structure, and relaxing or resizing it with learned potentials"}, "values": {"filled_shells": {"Ba 5p": {"electrons_per_atom": 6.0, "centre_eV": -14.0, "lower_mark_eV": -14.2, "upper_mark_eV": -13.8}, "Au 5d": {"electrons_per_atom": 9.8, "centre_eV": -4.76, "lower_mark_eV": -6.2, "upper_mark_eV": -3.7}, "Zn 3d": {"electrons_per_atom": 10.0, "centre_eV": -7.61, "lower_mark_eV": -8.0, "upper_mark_eV": -6.8}}, "states_at_the_fermi_level_per_eV_per_atom": 0.41, "mean_states_per_eV_per_atom_in_ranges_from_the_fermi_level": {"−1.5 to 0 eV": 0.28, "−0.3 to 0 eV": 0.38, "0 to 0.3 eV": 0.4, "0 to 1.5 eV": 0.4}, "shares_at_the_fermi_level_percent": {"Ba 5d": 34, "Au 5d": 6, "Zn 3d": 1, "the rest": 60}, "states_at_the_fermi_level_per_eV_per_atom_of_its_element": {"Ba 5d": 0.83, "Au 5d": 0.057, "Zn 3d": 0.007}}, "ground_state": {"method": "r²SCAN", "program": "our DFT code", "energy_above_hull_meV_per_atom": 0, "magnetic_order": "none"}, "notes_on_the_results": {"notes": ["Within 1.5 eV of the Fermi level the density of states, per eV and atom and averaged over about 0.1 eV, is highest (0.50) at +0.55 eV. Within 1.5 eV of the Fermi level it is lowest (0.22) at −0.60 eV.", "The rest of the states lies in shells that aren't named, such as most elements' outer s, or in no orbital, as between the atoms. At the Fermi level it is so large that the named shells are a poor description. Most metals' empty p shells aren't projected on, so their neighbours' counts and shares take in part of that weight."]}, "run_times": {"this_property": ["Our DFT code, r²SCAN single point with density of states, 2 runs (12 atoms, 252 k-points, 1,200-point k-mesh for the density of states): 67 to 77 s each on 16 vCPUs (AMD EPYC).", "Of these, the runs added for the analysis of the shells (methods run: r²SCAN) used 18 vCPU-minutes.", "Of these, the runs added for the analysis of the Fermi level (methods run: r²SCAN) used 21 vCPU-minutes.", "A calculation may also rest on runs that weren't added for it."]}}